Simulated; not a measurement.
{"formula": "SrSnWO6", "space_group": "P-31c", "property": "Mössbauer parameters", "of": {"nucleus": "119Sn"}, "method": {"name": "r²SCAN", "program": "dft", "known_error": "In our tests its isomer shifts missed 27 measured ones by 0.12 mm/s on average, and its splittings were typically a quarter off, and too large for tin(II)."}, "notes": ["The parameters are for atoms at rest. Velocities are for the γ ray of 23.87 keV. The splitting has the sign of eQVzz, for the excited level's tabulated quadrupole moment Q of −132 mb (Stone, IAEA, INDC(NDS)-0833, 2021).", "The isomer shift is against CaSnO₃ or SnO₂, from the density at the nucleus by a straight line that is fitted to the measured shifts of 27 sites. How well it ranks similar crystals hasn't been tested.", "Spin–orbit coupling is left out, which can move the gradients at and beside Sn and W. In our tests it moved some heavy elements' by next to nothing, and Bi's in Bi₂Se₃ by over half.", "The remaining notes are on the crystal's structure and ground state.", "In a wide-gap oxide of Ti, V, Nb, Ta, Mo or W, the gap in r²SCAN is typically 0 to 15% below the measured edge of absorption, by our tests."], "values": {"sites": {"Sn": {"isomer_shift_mm_per_s": 0.14, "quadrupole_splitting_mm_per_s": -0.19, "Vzz_1e21_V_per_m2": 2.26, "asymmetry": 0, "Vzz_axis": "along c"}}}, "structure": {"cell": {"a": 5.341, "c": 10.559}, "sites": [["Sr", "2b", 0, 0, 0], ["Sn", "2c", "1/3", "2/3", 0.25], ["W", "2d", "2/3", "1/3", 0.25], ["O", "12i", 0.0185, 0.3915, 0.6463]], "relaxed_in": "r²SCAN", "starting_structure": "a calculated one from the Alexandria database"}, "ground_state": {"method": "r²SCAN", "program": "dft", "energy_above_hull_meV_per_atom": 128, "magnetic_order": "none"}, "notes_on_the_results": {"notes": ["By Löwdin's projections, Sn's valence shell holds 0.80 s and 1.43 p electrons, of which the p orbital along the axis of Vzz holds 0.46 electrons, and the two across it 0.48 each on average. These counts move charge from anions to cations, so they compare only between sites with like neighbours, and to about 0.03 electron. In our tests an imbalance of under 0.2 electron followed the gradient poorly. In a few test crystals an s electron was worth about +3.6 mm/s of shift, and a p electron −0.4."]}, "run_times": {"this_property": ["r²SCAN single point with electric field gradients (18 atoms, 196 k-points): 14 s on 4 vCPUs (AMD EPYC).", "r²SCAN single point (18 atoms, 196 k-points): 20 s on 4 vCPUs (AMD EPYC).", "Together these used 2.3 vCPU-minutes."]}}